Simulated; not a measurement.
{"formula": "La3GaP", "space_group": "C2/m", "property": "magnetic ground state among collinear orders", "method": {"name": "r²SCAN+rVV10", "program": "dft", "known_error": "On metals with no moment on V to Ni or in an f shell in our tests, it told rightly whether a magnet has a net moment or is an antiferromagnet in 4 of 7, gave moments to 7 of 18 that have no magnetic order, and made weak magnets' moments several times too large. Its competing phases and elements may have used any of our builds. Put on one zero, their energies agreed within 0.13 meV per atom in nine of ten, but about one magnetic run in fifty ended in another state."}, "notes": ["The moments are spins alone, and a site's is that within a sphere whose radius is about 0.4 of its atom's shortest bond.", "A label such as La1 counts that element's sites, in the structure's order.", "r²SCAN+rVV10 can give a metal moments that are too large, or that the real one lacks, and can choose the wrong order."], "caution": "Some of these results are doubtful; see the notes after them.", "values": {"magnetic_order": "antiferromagnetic", "kind_of_order_is_decided_in_this_method": false, "net_moment_μB_per_formula_unit": 0.0, "site_moments_μB": {"La1": [0.15, -0.15], "La2": [0.04, -0.04], "La3": [0.2, -0.2]}, "list_of_orders": [{"order": "parallel spins", "energy_meV_per_magnetic_atom": 0}, {"order": "the ground state's order (spins opposed in none of the La1–La1 pairs at 3.94 Å, all of the La3–La3 pairs at 4.17 Å and none at 4.20 Å)", "energy_meV_per_magnetic_atom": 0.9}, {"order": "spins opposed in all of the La1–La1 pairs at 3.94 Å, none of the La3–La3 pairs at 4.17 Å and none at 4.20 Å", "energy_meV_per_magnetic_atom": 5.2}]}, "structure": {"cell": {"a": 15.059, "b": 4.335, "c": 9.495, "beta": 95.07}, "sites": [["La", "4i", 0.0323, 0, 0.3026], ["La", "4i", 0.2322, 0, 0.6594], ["La", "4i", 0.3683, 0, 0.0398], ["Ga", "4i", 0.4137, 0, 0.454], ["P", "4i", 0.1954, 0, 0.1541]], "relaxed_in": "r²SCAN+rVV10", "starting_structure": "a calculated one from the Alexandria database"}, "ground_state": {"method": "r²SCAN+rVV10", "program": "dft", "energy_above_hull_meV_per_atom": 87}, "notes_on_the_results": {"notes": ["By their coarse meshes of k-points, the list's energies can be several meV off.", "The magnetic order is undecided, since the lowest states are too close to rank with confidence. One of them has a net moment of 1.9 μB per formula unit, and the values are for another. Spins are parallel out to 4.10 Å, and opposed in all of the La3–La3 pairs at 4.18 Å and in none of the La1–La3 pairs at 4.29 Å.", "This is the lowest state found from 26 collinear starts. The list's distances and energies, per magnetic atom, are from rougher runs with fewer k-points, on the structure relaxed from parallel spins. With the two compared states relaxed and with the full k-points, this state lies 1.3 meV per magnetic atom below parallel spins. The list leaves out further states, from +9.1 up. The atoms that count as magnetic here are 2/3 of the La."]}}